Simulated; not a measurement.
{"title": "Cl* + H* → HCl(g), at an adatom and the nearest rest atom (N–H and Al–Cl) on otherwise H-covered AlN(0001)-2×2 with N adatoms", "sort": "recombinative desorption", "process": "epitaxy on AlN from the vapour, or its doping, pretreatment or contamination", "equation": "Cl* + H* → HCl(g)", "surface": "H-covered AlN(0001)-2×2 with N adatoms: the face that ends in Al, with one adatom over a hollow and one rest atom in each 2×2 unit. Each dangling bond bears H, except at the reacting site. The site is an adatom and the nearest rest atom (N and Al), of which the first bears H and the second Cl. In the equation, * marks a group on the surface.", "series": [{"series": "recombinative desorption, as the reaction changes (crystal: AlN; face: (0001)-2×2 with N adatoms; cover of the other sites: H; site: an adatom and the nearest rest atom)", "what_changes": "the reaction", "here": "Cl* + H* → HCl(g), at an adatom and the nearest rest atom (N–H and Al–Cl)"}, {"series": "recombinative desorption, as the crystal changes (reaction: Cl* + H* → HCl(g); face: (0001)-2×2 with N adatoms; cover of the other sites: H; site: an adatom and the nearest rest atom)", "what_changes": "the crystal", "here": "AlN, at an adatom and the nearest rest atom (N–H and Al–Cl)"}, {"series": "recombinative desorption, as the face changes (reaction: Cl* + H* → HCl(g); crystal: AlN; cover of the other sites: H)", "what_changes": "the face", "here": "(0001)-2×2 with N adatoms, at an adatom and the nearest rest atom (N–H and Al–Cl)"}], "method": {"slab": "The slab has 8 atomic layers, and was built at the bulk's r²SCAN+rVV10 lattice constants. Its lowest two layers are held, as is the underside's ending of H on three dangling bonds in four and BF₃ on the fourth. The top's reconstruction and cover were chosen, and weren't tested against others. For this record DFT relaxed all but the 45 held atoms of the slab's 126 (Al₄₈B₃N₅₁H₁₄ClF₉), in a periodic cell of 10.75 by 10.75 Å at 120° (1.00 nm²) that is 25 Å high.", "dft": "Plane-wave PAW DFT in our DFT code, with a cutoff of 570 eV (around which the plane waves fade out), a 2×2 mesh of k-points shifted from Γ by 0.5 and 0.5 of a step, Gaussian smearing of 0.02 eV and a dipole correction. Each gas is one molecule in a box, at the same cutoff. Structures were converged on r²SCAN+rVV10's own forces, to 0.03 eV/Å unless a doubt says otherwise, by our optimiser, in which a learned potential only chooses the next point. Each energy is then a single point with a search for lower electronic states, magnetic ones included. The values in HSE06-D3(BJ), rev-vdW-DF2, RPBE and ωB97M-V are such single points on r²SCAN+rVV10's structures, and not those methods' own minima or saddles. RPBE has no dispersion term, so can put a state that dispersion binds, as it does a large adsorbed molecule, far too high.", "search": "Paths were searched with the potential PET-MAD (PET-MAD-S 1.6, learned from r²SCAN without spin), with D3(BJ) added. From 1 choice of reacting atoms it relaxed 80 poses with the bonds half made, tried to climb from 1 of them to saddles, and drove the bonds from 10 other starts, and found 10 paths, repeats included. One of the lowest paths was then tried in DFT. A lower path, or another reaction altogether, may exist.", "zero_point_terms": "They are harmonic, from the vibrations of 10 atoms at and around the reacting bonds, with all the others held. Each is for r²SCAN+rVV10's own states, and needn't suit a method whose value is between others."}, "known_errors": ["This sort of step missed our check against measurements. Against 6 measured barriers to the desorption of H₂ from Si, Ge and diamond, and of HCl and HBr from Ge, with zero-point terms added and the lowest of our mechanisms for each, r²SCAN+rVV10 was off by 0.33 eV on average (15% of their mean size), and too high in 4. On the same structures the error was 0.34 eV (15%) in HSE06-D3(BJ), 0.43 eV (19%) in rev-vdW-DF2, 0.49 eV (21%) in RPBE. Of 8 differences over 0.3 eV between those cases, r²SCAN+rVV10 had the right sign in 8, and was off by 0.63 eV (39%) on average. Most of the references rest on desorption peaks with an assumed prefactor, and are uncertain by about 15%. The largest misses, on diamond, are each for one mechanism. ", "In 94 random steps of this kind, a second search with two to four times the tries found a path more than 0.1 eV lower, or one with no barrier, in 6, where barriers averaged 1.0 eV. Six slower ones hadn't ended, and neither search can find a mechanism that wasn't among its routes.", "On our structures, mostly of non-metals, VASP's single points repeated 133 of r²SCAN+rVV10's barriers to 0.008 eV on average (1% of their mean size), and 159 reaction energies to 0.012 eV (1%). A finer k-mesh moved such values by under 0.01 eV on average (under 1%), and by 0.17 eV at most.", "Energies are electronic ones, extrapolated to no smearing, with no zero-point, thermal or entropy terms and no spin–orbit coupling. They hold for this slab and coverage, and the slab's size wasn't varied for this case."], "reacting_bonds": {"site_and_mechanism": "the two groups join and leave", "bonds_to_form": ["H125–Cl126"], "bonds_to_break": ["N119–H125"], "bonds_free_to_break_or_stay": ["Al3–Cl126"]}, "outcome": "No saddle was found. The atoms were dragged into the product's bonding, and fell out of it when they were let go. So as far as it was followed, the step needs only the rise to the products apart. The rest of the way to the gas wasn't calculated.", "values": [{"quantity": "rise with no saddle", "definition": "The energy of the products apart less that of the surface before the step. r²SCAN+rVV10 found no saddle on the way. The other methods didn't test for one.", "eV": {"r²SCAN+rVV10": 4.96, "HSE06-D3(BJ)": 5.01, "rev-vdW-DF2": 4.66, "RPBE": 4.2, "ωB97M-V": 5.03}, "agreement": "The slab's 4 methods with dispersion span 0.37 eV, or 7% of r²SCAN+rVV10's value.", "zero_point_term_to_add_eV": {"r²SCAN+rVV10": -0.15}}, {"quantity": "reaction energy", "definition": "The energy of the products apart less that of the surface before the step. It's negative where the step releases energy. The surface after is the lowest of 2 relaxed forms.", "eV": {"r²SCAN+rVV10": 4.96, "HSE06-D3(BJ)": 5.01, "rev-vdW-DF2": 4.66, "RPBE": 4.2, "ωB97M-V": 5.03}, "agreement": "The slab's 4 methods with dispersion agree on the sign, and span 0.37 eV, or 7% of r²SCAN+rVV10's value. RPBE, without dispersion, has the same sign as r²SCAN+rVV10.", "zero_point_term_to_add_eV": {"r²SCAN+rVV10": -0.15}}], "states": {"about": "All of these are r²SCAN+rVV10's, unless a key names another method. An atom's number is its place in the cell, and a bonded neighbour is any atom within about 1.3 times the sum of the covalent radii, which at a saddle can be a mere contact. Energies count from the surface before the step, with any arriving gas far away. Stiff vibrations are the harmonic ones above 1300 cm⁻¹, of the atoms around the reacting bonds alone. A slab's gap and edges are those of the whole thin slab at its k-points, surface states and underside included, so they aren't the material's own. Those points omit Γ, so they can overstate even the slab's gap, and serve only to compare states. Where a molecule has no bound empty level, its LUMO is a state of its box. The dipole is the whole cell's, and is positive where its positive end is on top.", "in_order": [{"state": "the surface before the step", "is": "a minimum", "energy_eV": 0.0, "lengths_Å": {"H125–Cl126": 3.58, "N119–H125": 1.01, "Al3–Cl126": 2.2}, "stiff_vibrations_per_cm": [3558], "bonded_neighbours_Å": {"Al3": "N17 1.84, N15 1.85, N13 1.85, Cl126 2.20", "N119": "H125 1.01, Al10 1.99, Al7 1.99, Al6 1.99", "H125": "N119 1.01", "Cl126": "Al3 2.20"}, "bader_charges_e": {"Al3": 2.5, "N119": -1.99, "H125": 0.38, "Cl126": -0.86}, "gap_eV": {"r²SCAN+rVV10": 4.31, "HSE06-D3(BJ)": 5.05}, "band_edges_from_the_vacuum_eV": {"r²SCAN+rVV10": {"highest_filled": -6.55, "lowest_empty": -2.25}, "HSE06-D3(BJ)": {"highest_filled": -7.09, "lowest_empty": -2.04}}, "dipole_e_Å": 0.98}, {"state": "the path's start", "is": "a minimum", "energy_eV": 0.0, "lengths_Å": {"H125–Cl126": 3.58, "N119–H125": 1.01, "Al3–Cl126": 2.2}}, {"state": "the path's end", "is": "no minimum, but the point to which the atoms were dragged", "energy_eV": 4.52, "lengths_Å": {"H125–Cl126": 1.29, "N119–H125": 2.72, "Al3–Cl126": 4.56}}, {"state": "the surface after the step", "is": "a minimum", "bonded_neighbours_Å": {"Al3": "N17 1.77, N13 1.79, N15 1.79", "N119": "Al6 1.87, Al7 1.87, Al10 1.89"}, "bader_charges_e": {"Al3": 2.47, "N119": -2.33}, "gap_eV": {"r²SCAN+rVV10": 2.25, "HSE06-D3(BJ)": 3.02}, "band_edges_from_the_vacuum_eV": {"r²SCAN+rVV10": {"highest_filled": -4.96, "lowest_empty": -2.71}, "HSE06-D3(BJ)": {"highest_filled": -5.47, "lowest_empty": -2.45}}, "dipole_e_Å": 0.8}, {"state": "the leaving gas", "is": "a molecule of HCl", "lengths_Å": {"H125–Cl126": 1.28}, "stiff_vibrations_per_cm": [2973], "bonded_neighbours_Å": {"H125": "Cl126 1.28", "Cl126": "H125 1.28"}, "bader_charges_e": {"H125": 0.29, "Cl126": -0.29}, "homo_lumo_gap_eV": {"r²SCAN+rVV10": 7.77, "HSE06-D3(BJ)": 8.29}}]}, "structures": {"about": "Positions in Å of the reacting groups and the atoms that hold them, with the vacuum along +z. The slab is periodic in its plane, so two bonded atoms may be printed a cell apart. The minima and saddles are r²SCAN+rVV10's.", "the path's start": "Al3 0.90 1.55 15.94; Al6 3.49 3.27 16.16; Al7 1.08 4.66 16.16; Al10 3.49 6.05 16.15; N13 1.78 0.03 15.38; N15 -0.86 1.55 15.38; N17 1.78 3.08 15.39; N119 2.69 4.66 17.33; H125 2.68 4.64 18.34; Cl126 0.89 1.55 18.14", "the surface after the step": "Al3 0.90 1.55 15.51; Al6 3.48 3.33 16.23; Al7 1.15 4.68 16.23; Al10 3.45 5.98 16.24; N13 1.79 0.00 15.37; N15 -0.89 1.55 15.37; N17 1.78 3.08 15.36; N119 2.68 4.63 17.31"}, "run_times": ["relaxations with the learned potential PET-MAD and D3(BJ) (126 atoms): 37 s on 8 vCPUs (AMD EPYC).", "search for the step's paths with the learned potential PET-MAD and D3(BJ) (126 atoms): 788 s on 16 vCPUs (AMD EPYC).", "r²SCAN+rVV10 relaxation in our DFT code, with the learned potential PET-MAD choosing the steps, 3 runs (124 to 126 atoms): 79 to 143 s each on 16 vCPUs (AMD EPYC, Intel Xeon).", "r²SCAN+rVV10 single point in our DFT code, with a search for lower electronic states, 6 runs (124 to 126 atoms): 79 to 403 s each on 16 vCPUs (AMD EPYC, Intel Xeon).", "r²SCAN+rVV10 search for saddles and their ends in our DFT code, with the learned potential PET-MAD choosing the steps (126 atoms): 5,684 s on 16 vCPUs (Intel Xeon).", "r²SCAN+rVV10 relaxation of a molecule in our DFT code, with the learned potential PET-MAD choosing the steps (2 atoms): 14 s on 8 vCPUs (AMD EPYC).", "r²SCAN+rVV10 single point of a molecule in our DFT code, with a search for lower electronic states (2 atoms): 20 s on 8 vCPUs (AMD EPYC).", "rev-vdW-DF2 single point of a molecule in our DFT code, with a search for lower electronic states (2 atoms): 12 s on 8 vCPUs (AMD EPYC).", "RPBE single point of a molecule in our DFT code, with a search for lower electronic states (2 atoms): 23 s on 8 vCPUs (Intel Xeon).", "HSE06-D3(BJ) single point of a molecule in our DFT code, with a search for lower electronic states (2 atoms): 12 s on 8 vCPUs (AMD EPYC).", "ωB97M-V single point of a molecule in our DFT code, with a search for lower electronic states (2 atoms): 178 s on 8 vCPUs (Intel Xeon).", "rev-vdW-DF2 single point in our DFT code, with a search for lower electronic states, 2 runs (124 to 126 atoms): 60 to 206 s each on 16 vCPUs (AMD EPYC, Intel Xeon).", "RPBE single point in our DFT code, with a search for lower electronic states, 2 runs (124 to 126 atoms): 52 to 99 s each on 16 vCPUs (AMD EPYC, Intel Xeon).", "HSE06-D3(BJ) single point in our DFT code, with a search for lower electronic states (126 atoms): 503 s on 16 vCPUs (AMD EPYC).", "ωB97M-V single point in our DFT code, with a search for lower electronic states (126 atoms): 1,895 s on 16 vCPUs (AMD EPYC).", "HSE06-D3(BJ) single point in our DFT code, with a search for lower electronic states (124 atoms): 18 s on one H100.", "ωB97M-V single point in our DFT code, with a search for lower electronic states (124 atoms): 51 s on one H100.", "r²SCAN+rVV10 force constants by finite differences in our DFT code, 2 runs (124 to 126 atoms): 693 to 2,059 s each on 16 vCPUs (Intel Xeon).", "r²SCAN+rVV10 force constants by finite differences in our DFT code (2 atoms): 77 s on 8 vCPUs (Intel Xeon)."]}